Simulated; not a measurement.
{"material": "amorphous La₀.₈Sr₀.₂O₁.₄ on 4H-SiC", "family": "amorphous insulators on GaN and silicon carbide", "design": {"channel": "4H-SiC", "host": "La", "guest": "Sr", "share": 0.2, "nitrogen": 0}, "what": "one periodic stack of partly crystallised La₀.₈Sr₀.₂O₁.₄ and 4H-SiC(0001), with two interfaces", "formula": "La28Sr7C120H24O61Si120", "method": "Quenched from the melt with the learned potential PET-MAD, and partly relaxed in r²SCAN with the channel's inner planes held. The barriers use this stack's line-up, HSE06 edges for the channel, and dielectric-dependent PBE0 edges for the vibrating glass. The channel is two mirrored halves, whose backs are capped with hydrogen and face each other across a gap.", "check_against_measurements": {"summary": "Barriers for holes were compared with 18 photoemission values from three groups, mostly of simple oxides on GaN. A change of insulator within one group's values was 0.63 eV off, against 1.03 eV for predicting no change, but among the metal oxides alone it was hardly better than predicting no change. Barriers for electrons failed the same check (1.6 eV off, no better than no change), and oxynitrides, the interface's own dipole and the other properties are unchecked.", "properties": {"barrier for holes": {"bar": "missed, with an error in a change of 0.63 eV, where 0.5 was allowed and predicting no change gives 1.03", "least_change_taken_as_resolved": "0.65 eV"}}, "failed": {"barrier for electrons": "an error in a change of 1.63 eV, against a bar of 0.50 and 1.60 for predicting no change"}}, "known_limit": "Against 12 measured cases on GaN and SiC, ten of this method's conduction edges were within about 0.8 eV, as often high as low. MgO's was about 3 eV too low, and that of an oxide of Al and Ti 1.5 eV too high. So a change in the barrier for electrons between insulators was no better than predicting none.", "caveats": ["By our own rule, a cell is partly crystallised if its cations' strongest Bragg peak is over half a perfect crystal's. Glassy ones have 0.15 to 0.4 of it, and some lie between.", "The hybrid's gaps of these glasses can miss those of real films by about 2 eV either way. Silica's is 9.9 eV against a measured 8.9 (Afanas'ev and Stesmans, 2000), and MgO's barriers on GaN are 2.3 eV for holes and 0.1 for electrons, against a measured 1.2 and 2.8 (Supardan and colleagues, 2019)."], "caution": "Some of these results are doubtful; see the notes after them.", "quench_ps": 13.8, "partly_crystallised": true, "strongest_bragg_peak_of_the_cations": 0.646, "barriers_ev": {"electrons": 0.453, "holes": 1.343}, "r2scan_gap_at_one_k_point_ev": 0.586, "largest_force_left_ev_angstrom": 0.28, "structure_from_learned_potential": {"lattice_angstrom": [[9.228, 5.328, 0.0], [-9.228, 5.328, 0.0], [0.0, 0.0, 46.448]], "sites_fractional": [["Si", 0.9925, 0.4953, 0.5906], ["Si", 0.1708, 0.829, 0.5922], ["Si", 0.0038, 0.0009, 0.5905], ["Si", 0.1643, 0.3356, 0.5926], ["Si", 0.3388, 0.6671, 0.5907], ["Si", 0.3332, 0.1621, 0.5922], ["Si", 0.5012, 0.4983, 0.5908], ["Si", 0.673, 0.8395, 0.5903], ["Si", 0.5022, 0.9982, 0.584], ["Si", 0.6585, 0.3235, 0.5902], ["Si", 0.8345, 0.6694, 0.5911], ["Si", 0.8311, 0.1681, 0.5895], ["C", 0.1669, 0.6628, 0.5778], ["C", 0.3317, 0.9966, 0.5765], ["C", 0.169, 0.169, 0.578], ["C", 0.3336, 0.4987, 0.5774], ["C", 0.5029, 0.8309, 0.5756], ["C", 0.4967, 0.3295, 0.5768], ["C", 0.668, 0.6686, 0.5772], ["C", 0.8378, 0.0031, 0.5763], ["C", 0.6669, 0.166, 0.5745], ["C", 0.8273, 0.4974, 0.5773], ["C", 0.0045, 0.833, 0.5776], ["C", 0.9992, 0.3333, 0.5767], ["Si", 0.1664, 0.6658, 0.5365], ["Si", 0.3323, 0.9994, 0.5356], ["Si", 0.1673, 0.1678, 0.5367], ["Si", 0.3329, 0.4993, 0.5365], ["Si", 0.5004, 0.8324, 0.5351], ["Si", 0.499, 0.3327, 0.5362], ["Si", 0.667, 0.6669, 0.5363], ["Si", 0.8345, 0.0006, 0.5359], ["Si", 0.667, 0.1671, 0.5346], ["Si", 0.8319, 0.4996, 0.5363], ["Si", 0.0009, 0.8331, 0.5364], ["Si", 0.0004, 0.3335, 0.5361], ["C", 0.1667, 0.5, 0.5224], ["C", 0.3333, 0.8333, 0.5224], ["C", 0.1667, 1.0, 0.5224], ["C", 0.3333, 0.3333, 0.5224], ["C", 0.5, 0.6667, 0.5224], ["C", 0.5, 0.1667, 0.5224], ["C", 0.6667, 0.5, 0.5224], ["C", 0.8333, 0.8333, 0.5224], ["C", 0.6667, 1.0, 0.5224], ["C", 0.8333, 0.3333, 0.5224], ["C", 0.0, 0.6667, 0.5224], ["C", 0.0, 0.1667, 0.5224], ["Si", 0.1667, 0.5, 0.4816], ["Si", 0.3333, 0.8333, 0.4816], ["Si", 0.1667, 1.0, 0.4816], ["Si", 0.3333, 0.3333, 0.4816], ["Si", 0.5, 0.6667, 0.4816], ["Si", 0.5, 0.1667, 0.4816], ["Si", 0.6667, 0.5, 0.4816], ["Si", 0.8333, 0.8333, 0.4816], ["Si", 0.6667, 1.0, 0.4816], ["Si", 0.8333, 0.3333, 0.4816], ["Si", 0.0, 0.6667, 0.4816], ["Si", 0.0, 0.1667, 0.4816], ["C", 0.1667, 0.6667, 0.468], ["C", 0.3333, 0.0, 0.468], ["C", 0.1667, 0.1667, 0.468], ["C", 0.3333, 0.5, 0.468], ["C", 0.5, 0.8333, 0.468], ["C", 0.5, 0.3333, 0.468], ["C", 0.6667, 0.6667, 0.468], ["C", 0.8333, 0.0, 0.468], ["C", 0.6667, 0.1667, 0.468], ["C", 0.8333, 0.5, 0.468], ["C", 0.0, 0.8333, 0.468], ["C", 0.0, 0.3333, 0.468], ["Si", 0.1667, 0.6667, 0.4274], ["Si", 0.3333, 0.0, 0.4274], ["Si", 0.1667, 0.1667, 0.4274], ["Si", 0.3333, 0.5, 0.4274], ["Si", 0.5, 0.8333, 0.4274], ["Si", 0.5, 0.3333, 0.4274], ["Si", 0.6667, 0.6667, 0.4274], ["Si", 0.8333, 0.0, 0.4274], ["Si", 0.6667, 0.1667, 0.4274], ["Si", 0.8333, 0.5, 0.4274], ["Si", 0.0, 0.8333, 0.4274], ["Si", 0.0, 0.3333, 0.4274], ["C", 1.0, 0.5, 0.4139], ["C", 0.1667, 0.8333, 0.4139], ["C", 0.0, 0.0, 0.4139], ["C", 0.1667, 0.3333, 0.4139], ["C", 0.3333, 0.6667, 0.4139], ["C", 0.3333, 0.1667, 0.4139], ["C", 0.5, 0.5, 0.4139], ["C", 0.6667, 0.8333, 0.4139], ["C", 0.5, 1.0, 0.4139], ["C", 0.6667, 0.3333, 0.4139], ["C", 0.8333, 0.6667, 0.4139], ["C", 0.8333, 0.1667, 0.4139], ["Si", 1.0, 0.5, 0.3732], ["Si", 0.1667, 0.8333, 0.3732], ["Si", 0.0, 0.0, 0.3732], ["Si", 0.1667, 0.3333, 0.3732], ["Si", 0.3333, 0.6667, 0.3732], ["Si", 0.3333, 0.1667, 0.3732], ["Si", 0.5, 0.5, 0.3732], ["Si", 0.6667, 0.8333, 0.3732], ["Si", 0.5, 1.0, 0.3732], ["Si", 0.6667, 0.3333, 0.3732], ["Si", 0.8333, 0.6667, 0.3732], ["Si", 0.8333, 0.1667, 0.3732], ["C", 0.1667, 0.6667, 0.3596], ["C", 0.3333, 0.0, 0.3596], ["C", 0.1667, 0.1667, 0.3596], ["C", 0.3333, 0.5, 0.3596], ["C", 0.5, 0.8333, 0.3596], ["C", 0.5, 0.3333, 0.3596], ["C", 0.6667, 0.6667, 0.3596], ["C", 0.8333, 0.0, 0.3596], ["C", 0.6667, 0.1667, 0.3596], ["C", 0.8333, 0.5, 0.3596], ["C", 0.0, 0.8333, 0.3596], ["C", 0.0, 0.3333, 0.3596], ["H", 0.1667, 0.6667, 0.3365], ["H", 0.3333, 0.0, 0.3365], ["H", 0.1667, 0.1667, 0.3365], ["H", 0.3333, 0.5, 0.3365], ["H", 0.5, 0.8333, 0.3365], ["H", 0.5, 0.3333, 0.3365], ["H", 0.6667, 0.6667, 0.3365], ["H", 0.8333, 0.0, 0.3365], ["H", 0.6667, 0.1667, 0.3365], ["H", 0.8333, 0.5, 0.3365], ["H", 0.0, 0.8333, 0.3365], ["H", 0.0, 0.3333, 0.3365], ["Si", 0.0027, 0.5034, 0.998], ["Si", 0.1703, 0.8353, 0.9996], ["Si", 0.0113, 0.0051, 0.9988], ["Si", 0.1687, 0.3373, 0.0073], ["Si", 0.3341, 0.6698, 0.9991], ["Si", 0.3393, 0.172, 0.005], ["Si", 0.4988, 0.5007, 0.0009], ["Si", 0.6693, 0.8341, 0.9977], ["Si", 0.5048, 0.0057, 0.9988], ["Si", 0.6679, 0.3392, 0.999], ["Si", 0.8388, 0.6712, 0.9984], ["Si", 0.8362, 0.1655, 0.9978], ["C", 0.1681, 0.6682, 0.0134], ["C", 0.3365, 0.002, 0.0139], ["C", 0.1713, 0.1715, 0.0151], ["C", 0.3347, 0.5044, 0.0147], ["C", 0.5029, 0.8365, 0.0125], ["C", 0.5038, 0.3379, 0.0151], ["C", 0.6689, 0.6679, 0.0127], ["C", 0.8385, 0.0006, 0.0122], ["C", 0.6712, 0.1712, 0.0125], ["C", 0.8367, 0.5034, 0.0128], ["C", 0.0044, 0.8366, 0.0132], ["C", 0.9999, 0.3347, 0.0131], ["Si", 0.1666, 0.6671, 0.0538], ["Si", 0.3341, 0.0, 0.0545], ["Si", 0.167, 0.1667, 0.0557], ["Si", 0.3341, 0.5017, 0.0553], ["Si", 0.5008, 0.8343, 0.0534], ["Si", 0.5012, 0.3341, 0.0551], ["Si", 0.6678, 0.6674, 0.0536], ["Si", 0.8336, 0.9994, 0.0532], ["Si", 0.6676, 0.1672, 0.0534], ["Si", 0.8341, 0.501, 0.0535], ["Si", 1.0, 0.8332, 0.0537], ["Si", 0.9988, 0.3335, 0.0545], ["C", 0.1667, 0.5, 0.0676], ["C", 0.3333, 0.8333, 0.0676], ["C", 0.1667, 1.0, 0.0676], ["C", 0.3333, 0.3333, 0.0676], ["C", 0.5, 0.6667, 0.0676], ["C", 0.5, 0.1667, 0.0676], ["C", 0.6667, 0.5, 0.0676], ["C", 0.8333, 0.8333, 0.0676], ["C", 0.6667, 1.0, 0.0676], ["C", 0.8333, 0.3333, 0.0676], ["C", 0.0, 0.6667, 0.0676], ["C", 0.0, 0.1667, 0.0676], ["Si", 0.1667, 0.5, 0.1084], ["Si", 0.3333, 0.8333, 0.1084], ["Si", 0.1667, 1.0, 0.1084], ["Si", 0.3333, 0.3333, 0.1084], ["Si", 0.5, 0.6667, 0.1084], ["Si", 0.5, 0.1667, 0.1084], ["Si", 0.6667, 0.5, 0.1084], ["Si", 0.8333, 0.8333, 0.1084], ["Si", 0.6667, 1.0, 0.1084], ["Si", 0.8333, 0.3333, 0.1084], ["Si", 0.0, 0.6667, 0.1084], ["Si", 0.0, 0.1667, 0.1084], ["C", 0.1667, 0.6667, 0.122], ["C", 0.3333, 0.0, 0.122], ["C", 0.1667, 0.1667, 0.122], ["C", 0.3333, 0.5, 0.122], ["C", 0.5, 0.8333, 0.122], ["C", 0.5, 0.3333, 0.122], ["C", 0.6667, 0.6667, 0.122], ["C", 0.8333, 0.0, 0.122], ["C", 0.6667, 0.1667, 0.122], ["C", 0.8333, 0.5, 0.122], ["C", 0.0, 0.8333, 0.122], ["C", 0.0, 0.3333, 0.122], ["Si", 0.1667, 0.6667, 0.1626], ["Si", 0.3333, 0.0, 0.1626], ["Si", 0.1667, 0.1667, 0.1626], ["Si", 0.3333, 0.5, 0.1626], ["Si", 0.5, 0.8333, 0.1626], ["Si", 0.5, 0.3333, 0.1626], ["Si", 0.6667, 0.6667, 0.1626], ["Si", 0.8333, 0.0, 0.1626], ["Si", 0.6667, 0.1667, 0.1626], ["Si", 0.8333, 0.5, 0.1626], ["Si", 0.0, 0.8333, 0.1626], ["Si", 0.0, 0.3333, 0.1626], ["C", 1.0, 0.5, 0.1761], ["C", 0.1667, 0.8333, 0.1761], ["C", 0.0, 0.0, 0.1761], ["C", 0.1667, 0.3333, 0.1761], ["C", 0.3333, 0.6667, 0.1761], ["C", 0.3333, 0.1667, 0.1761], ["C", 0.5, 0.5, 0.1761], ["C", 0.6667, 0.8333, 0.1761], ["C", 0.5, 1.0, 0.1761], ["C", 0.6667, 0.3333, 0.1761], ["C", 0.8333, 0.6667, 0.1761], ["C", 0.8333, 0.1667, 0.1761], ["Si", 1.0, 0.5, 0.2168], ["Si", 0.1667, 0.8333, 0.2168], ["Si", 0.0, 0.0, 0.2168], ["Si", 0.1667, 0.3333, 0.2168], ["Si", 0.3333, 0.6667, 0.2168], ["Si", 0.3333, 0.1667, 0.2168], ["Si", 0.5, 0.5, 0.2168], ["Si", 0.6667, 0.8333, 0.2168], ["Si", 0.5, 1.0, 0.2168], ["Si", 0.6667, 0.3333, 0.2168], ["Si", 0.8333, 0.6667, 0.2168], ["Si", 0.8333, 0.1667, 0.2168], ["C", 0.1667, 0.6667, 0.2304], ["C", 0.3333, 0.0, 0.2304], ["C", 0.1667, 0.1667, 0.2304], ["C", 0.3333, 0.5, 0.2304], ["C", 0.5, 0.8333, 0.2304], ["C", 0.5, 0.3333, 0.2304], ["C", 0.6667, 0.6667, 0.2304], ["C", 0.8333, 0.0, 0.2304], ["C", 0.6667, 0.1667, 0.2304], ["C", 0.8333, 0.5, 0.2304], ["C", 0.0, 0.8333, 0.2304], ["C", 0.0, 0.3333, 0.2304], ["H", 0.1667, 0.6667, 0.2534], ["H", 0.3333, 0.0, 0.2534], ["H", 0.1667, 0.1667, 0.2534], ["H", 0.3333, 0.5, 0.2534], ["H", 0.5, 0.8333, 0.2534], ["H", 0.5, 0.3333, 0.2534], ["H", 0.6667, 0.6667, 0.2534], ["H", 0.8333, 0.0, 0.2534], ["H", 0.6667, 0.1667, 0.2534], ["H", 0.8333, 0.5, 0.2534], ["H", 0.0, 0.8333, 0.2534], ["H", 0.0, 0.3333, 0.2534], ["O", 0.6545, 0.392, 0.8418], ["O", 0.402, 0.3137, 0.9174], ["La", 0.9811, 0.3848, 0.7926], ["O", 0.8449, 0.1668, 0.9633], ["O", 0.6899, 0.9739, 0.8984], ["La", 0.876, 0.0685, 0.6566], ["O", 0.3302, 0.6568, 0.9646], ["O", 0.3019, 0.0213, 0.782], ["O", 0.3101, 0.1182, 0.8462], ["La", 0.2566, 0.0354, 0.7314], ["La", 0.7607, 0.624, 0.7818], ["O", 0.4935, 0.1849, 0.7178], ["O", 0.1267, 0.0879, 0.6915], ["O", 0.8123, 0.172, 0.6238], ["O", 0.8472, 0.6775, 0.9634], ["O", 0.5071, 0.4969, 0.6257], ["La", 0.4037, 0.5507, 0.7979], ["O", 0.6501, 0.7369, 0.8087], ["La", 0.0979, 0.2831, 0.722], ["O", 0.2644, 0.6389, 0.7704], ["O", 0.2635, 0.2582, 0.7487], ["O", 0.3329, 0.1409, 0.6268], ["O", 0.8361, 0.7549, 0.8816], ["O", 0.6685, 0.8323, 0.9627], ["Sr", 0.321, 0.3064, 0.6584], ["O", 0.6131, 0.9548, 0.7481], ["O", 0.8136, 0.8377, 0.6802], ["O", 0.0952, 0.808, 0.8436], ["La", 0.0439, 0.6776, 0.9286], ["O", 0.2639, 0.4889, 0.6931], ["O", 0.8575, 0.1326, 0.7038], ["O", 0.8834, 0.0308, 0.835], ["Sr", 0.6238, 0.7555, 0.8628], ["O", 0.0239, 0.1943, 0.8907], ["La", 0.0399, 0.9749, 0.8665], ["O", 0.4182, 0.5052, 0.8495], ["O", 0.1872, 0.827, 0.6278], ["O", 0.3589, 0.6814, 0.6258], ["La", 0.4512, 0.3303, 0.8695], ["La", 0.0336, 0.8587, 0.6614], ["O", 0.8136, 0.4819, 0.9056], ["La", 0.5266, 0.206, 0.8061], ["La", 0.7146, 0.2035, 0.7333], ["O", 0.5962, 0.6716, 0.7432], ["La", 0.8109, 0.9019, 0.7289], ["O", 0.4712, 0.0624, 0.9052], ["O", 0.504, 0.8496, 0.6815], ["O", 0.2313, 0.8152, 0.7171], ["O", 0.9739, 0.3928, 0.7415], ["La", 0.7512, 0.478, 0.6551], ["O", 0.7303, 0.2185, 0.7845], ["La", 0.8761, 0.5709, 0.857], ["O", 0.9743, 0.4888, 0.6255], ["Sr", 0.4525, 0.0017, 0.648], ["O", 0.7481, 0.4715, 0.7405], ["Sr", 0.7185, 0.2384, 0.9309], ["Sr", 0.2757, 0.4421, 0.9354], ["O", 0.4977, 0.63, 0.9096], ["O", 0.3153, 0.7094, 0.8347], ["O", 0.5675, 0.4796, 0.6817], ["O", 0.1726, 0.369, 0.8122], ["La", 0.201, 0.7808, 0.7996], ["O", 0.5276, 0.4184, 0.7857], ["O", 0.4746, 0.4859, 0.9669], ["La", 0.8182, 0.1585, 0.8644], ["O", 0.6389, 0.2927, 0.6247], ["O", 0.0058, 0.5009, 0.9634], ["O", 0.9576, 0.5921, 0.7962], ["O", 0.1579, 0.3461, 0.6279], ["O", 0.5005, 0.0145, 0.964], ["La", 0.486, 0.8297, 0.9291], ["O", 0.9782, 0.6167, 0.6801], ["La", 0.4123, 0.7542, 0.7268], ["Sr", 0.1379, 0.1386, 0.7946], ["O", 0.8395, 0.6798, 0.6265], ["O", 0.9545, 0.8077, 0.7494], ["O", 0.6814, 0.861, 0.625], ["O", 0.9636, 0.4079, 0.8477], ["La", 0.9963, 0.6199, 0.7299], ["O", 0.9279, 0.0952, 0.7665], ["O", 0.0068, 0.9997, 0.6258], ["O", 0.6478, 0.3478, 0.9649], ["La", 0.2048, 0.5013, 0.8619], ["O", 0.1832, 0.8423, 0.9649], ["O", 0.2342, 0.6813, 0.899], ["La", 0.3409, 0.9159, 0.8669], ["La", 0.1625, 0.5688, 0.6561], ["La", 0.3193, 0.0824, 0.9382], ["O", 0.5779, 0.0358, 0.8344], ["La", 0.6486, 0.5526, 0.9309], ["O", 0.0569, 0.0318, 0.9655], ["Sr", 0.8827, 0.0033, 0.9314], ["La", 0.7077, 0.9785, 0.7961], ["O", 0.1554, 0.9282, 0.9048], ["La", 0.5152, 0.4225, 0.7297], ["La", 0.566, 0.6897, 0.6601]]}, "structure_after_r2scan": {"lattice_angstrom": [[9.228, 5.328, 0.0], [-9.228, 5.328, 0.0], [0.0, 0.0, 46.448]], "sites_fractional": [["Si", 0.9899, 0.4932, 0.59], ["Si", 0.1644, 0.8256, 0.5921], ["Si", 0.0015, 0.9994, 0.5911], ["Si", 0.1625, 0.3361, 0.592], ["Si", 0.3325, 0.6641, 0.5907], ["Si", 0.3324, 0.1634, 0.5922], ["Si", 0.4986, 0.4964, 0.5902], ["Si", 0.6705, 0.836, 0.5901], ["Si", 0.5005, 0.9982, 0.5811], ["Si", 0.6579, 0.3233, 0.5896], ["Si", 0.8307, 0.6655, 0.5907], ["Si", 0.8323, 0.1662, 0.5893], ["C", 0.164, 0.662, 0.5774], ["C", 0.3304, 0.9953, 0.5773], ["C", 0.1674, 0.1678, 0.5782], ["C", 0.3324, 0.499, 0.577], ["C", 0.4998, 0.8307, 0.5763], ["C", 0.4954, 0.3283, 0.5764], ["C", 0.6654, 0.6666, 0.5768], ["C", 0.8355, 0.0001, 0.5764], ["C", 0.6659, 0.164, 0.5746], ["C", 0.8255, 0.4958, 0.5766], ["C", 0.0012, 0.8315, 0.5776], ["C", 0.9974, 0.3319, 0.576], ["Si", 0.1654, 0.6651, 0.5365], ["Si", 0.3321, 0.9992, 0.5353], ["Si", 0.1671, 0.1679, 0.537], ["Si", 0.3323, 0.4991, 0.5365], ["Si", 0.5, 0.8322, 0.5349], ["Si", 0.4987, 0.3329, 0.5362], ["Si", 0.6669, 0.6667, 0.5363], ["Si", 0.8347, 0.0, 0.5361], ["Si", 0.6673, 0.167, 0.5343], ["Si", 0.8313, 0.4994, 0.5362], ["Si", 0.0, 0.8324, 0.5366], ["Si", 0.0001, 0.333, 0.536], ["C", 0.1667, 0.5, 0.5224], ["C", 0.3333, 0.8333, 0.5224], ["C", 0.1667, 1.0, 0.5224], ["C", 0.3333, 0.3333, 0.5224], ["C", 0.5, 0.6667, 0.5224], ["C", 0.5, 0.1667, 0.5224], ["C", 0.6667, 0.5, 0.5224], ["C", 0.8333, 0.8333, 0.5224], ["C", 0.6667, 1.0, 0.5224], ["C", 0.8333, 0.3333, 0.5224], ["C", 0.0, 0.6667, 0.5224], ["C", 0.0, 0.1667, 0.5224], ["Si", 0.1667, 0.5, 0.4816], ["Si", 0.3333, 0.8333, 0.4816], ["Si", 0.1667, 1.0, 0.4816], ["Si", 0.3333, 0.3333, 0.4816], ["Si", 0.5, 0.6667, 0.4816], ["Si", 0.5, 0.1667, 0.4816], ["Si", 0.6667, 0.5, 0.4816], ["Si", 0.8333, 0.8333, 0.4816], ["Si", 0.6667, 1.0, 0.4816], ["Si", 0.8333, 0.3333, 0.4816], ["Si", 0.0, 0.6667, 0.4816], ["Si", 0.0, 0.1667, 0.4816], ["C", 0.1667, 0.6667, 0.468], ["C", 0.3333, 0.0, 0.468], ["C", 0.1667, 0.1667, 0.468], ["C", 0.3333, 0.5, 0.468], ["C", 0.5, 0.8333, 0.468], ["C", 0.5, 0.3333, 0.468], ["C", 0.6667, 0.6667, 0.468], ["C", 0.8333, 0.0, 0.468], ["C", 0.6667, 0.1667, 0.468], ["C", 0.8333, 0.5, 0.468], ["C", 0.0, 0.8333, 0.468], ["C", 0.0, 0.3333, 0.468], ["Si", 0.1667, 0.6667, 0.4274], ["Si", 0.3333, 0.0, 0.4274], ["Si", 0.1667, 0.1667, 0.4274], ["Si", 0.3333, 0.5, 0.4274], ["Si", 0.5, 0.8333, 0.4274], ["Si", 0.5, 0.3333, 0.4274], ["Si", 0.6667, 0.6667, 0.4274], ["Si", 0.8333, 0.0, 0.4274], ["Si", 0.6667, 0.1667, 0.4274], ["Si", 0.8333, 0.5, 0.4274], ["Si", 0.0, 0.8333, 0.4274], ["Si", 0.0, 0.3333, 0.4274], ["C", 1.0, 0.5, 0.4139], ["C", 0.1667, 0.8333, 0.4139], ["C", 0.0, 0.0, 0.4139], ["C", 0.1667, 0.3333, 0.4139], ["C", 0.3333, 0.6667, 0.4139], ["C", 0.3333, 0.1667, 0.4139], ["C", 0.5, 0.5, 0.4139], ["C", 0.6667, 0.8333, 0.4139], ["C", 0.5, 1.0, 0.4139], ["C", 0.6667, 0.3333, 0.4139], ["C", 0.8333, 0.6667, 0.4139], ["C", 0.8333, 0.1667, 0.4139], ["Si", 1.0, 0.5, 0.3732], ["Si", 0.1667, 0.8333, 0.3732], ["Si", 0.0, 0.0, 0.3732], ["Si", 0.1667, 0.3333, 0.3732], ["Si", 0.3333, 0.6667, 0.3732], ["Si", 0.3333, 0.1667, 0.3732], ["Si", 0.5, 0.5, 0.3732], ["Si", 0.6667, 0.8333, 0.3732], ["Si", 0.5, 1.0, 0.3732], ["Si", 0.6667, 0.3333, 0.3732], ["Si", 0.8333, 0.6667, 0.3732], ["Si", 0.8333, 0.1667, 0.3732], ["C", 0.1667, 0.6667, 0.3596], ["C", 0.3333, 0.0, 0.3596], ["C", 0.1667, 0.1667, 0.3596], ["C", 0.3333, 0.5, 0.3596], ["C", 0.5, 0.8333, 0.3596], ["C", 0.5, 0.3333, 0.3596], ["C", 0.6667, 0.6667, 0.3596], ["C", 0.8333, 0.0, 0.3596], ["C", 0.6667, 0.1667, 0.3596], ["C", 0.8333, 0.5, 0.3596], ["C", 0.0, 0.8333, 0.3596], ["C", 0.0, 0.3333, 0.3596], ["H", 0.1667, 0.6667, 0.3365], ["H", 0.3333, 0.0, 0.3365], ["H", 0.1667, 0.1667, 0.3365], ["H", 0.3333, 0.5, 0.3365], ["H", 0.5, 0.8333, 0.3365], ["H", 0.5, 0.3333, 0.3365], ["H", 0.6667, 0.6667, 0.3365], ["H", 0.8333, 0.0, 0.3365], ["H", 0.6667, 0.1667, 0.3365], ["H", 0.8333, 0.5, 0.3365], ["H", 0.0, 0.8333, 0.3365], ["H", 0.0, 0.3333, 0.3365], ["Si", 0.002, 0.5025, 0.9978], ["Si", 0.166, 0.8314, 0.9992], ["Si", 0.0098, 0.0044, 0.9989], ["Si", 0.1677, 0.3374, 0.0091], ["Si", 0.3324, 0.6692, 0.9989], ["Si", 0.3382, 0.1709, 0.0094], ["Si", 0.4973, 0.4999, 0.0002], ["Si", 0.6678, 0.833, 0.9973], ["Si", 0.5049, 0.0047, 0.9985], ["Si", 0.668, 0.3372, 0.9986], ["Si", 0.8356, 0.669, 0.9976], ["Si", 0.8351, 0.1642, 0.9974], ["C", 0.1671, 0.6673, 0.0134], ["C", 0.3346, 0.0012, 0.0132], ["C", 0.1704, 0.171, 0.0154], ["C", 0.3341, 0.5038, 0.0146], ["C", 0.5017, 0.8358, 0.0123], ["C", 0.5031, 0.337, 0.0147], ["C", 0.6668, 0.6664, 0.0123], ["C", 0.8377, 1.0, 0.0119], ["C", 0.6707, 0.1701, 0.0124], ["C", 0.8355, 0.5022, 0.0124], ["C", 0.002, 0.8351, 0.0129], ["C", 0.9989, 0.3333, 0.0129], ["Si", 0.1658, 0.6667, 0.0536], ["Si", 0.3337, 0.9993, 0.0548], ["Si", 0.1663, 0.1665, 0.0565], ["Si", 0.334, 0.5019, 0.0553], ["Si", 0.5008, 0.8342, 0.0531], ["Si", 0.5018, 0.3346, 0.0553], ["Si", 0.6673, 0.6671, 0.0532], ["Si", 0.8329, 0.9986, 0.0529], ["Si", 0.6679, 0.1668, 0.0531], ["Si", 0.8342, 0.5009, 0.0531], ["Si", 0.9987, 0.8322, 0.0534], ["Si", 0.9986, 0.3336, 0.0546], ["C", 0.1667, 0.5, 0.0676], ["C", 0.3333, 0.8333, 0.0676], ["C", 0.1667, 1.0, 0.0676], ["C", 0.3333, 0.3333, 0.0676], ["C", 0.5, 0.6667, 0.0676], ["C", 0.5, 0.1667, 0.0676], ["C", 0.6667, 0.5, 0.0676], ["C", 0.8333, 0.8333, 0.0676], ["C", 0.6667, 1.0, 0.0676], ["C", 0.8333, 0.3333, 0.0676], ["C", 0.0, 0.6667, 0.0676], ["C", 0.0, 0.1667, 0.0676], ["Si", 0.1667, 0.5, 0.1084], ["Si", 0.3333, 0.8333, 0.1084], ["Si", 0.1667, 1.0, 0.1084], ["Si", 0.3333, 0.3333, 0.1084], ["Si", 0.5, 0.6667, 0.1084], ["Si", 0.5, 0.1667, 0.1084], ["Si", 0.6667, 0.5, 0.1084], ["Si", 0.8333, 0.8333, 0.1084], ["Si", 0.6667, 1.0, 0.1084], ["Si", 0.8333, 0.3333, 0.1084], ["Si", 0.0, 0.6667, 0.1084], ["Si", 0.0, 0.1667, 0.1084], ["C", 0.1667, 0.6667, 0.122], ["C", 0.3333, 0.0, 0.122], ["C", 0.1667, 0.1667, 0.122], ["C", 0.3333, 0.5, 0.122], ["C", 0.5, 0.8333, 0.122], ["C", 0.5, 0.3333, 0.122], ["C", 0.6667, 0.6667, 0.122], ["C", 0.8333, 0.0, 0.122], ["C", 0.6667, 0.1667, 0.122], ["C", 0.8333, 0.5, 0.122], ["C", 0.0, 0.8333, 0.122], ["C", 0.0, 0.3333, 0.122], ["Si", 0.1667, 0.6667, 0.1626], ["Si", 0.3333, 0.0, 0.1626], ["Si", 0.1667, 0.1667, 0.1626], ["Si", 0.3333, 0.5, 0.1626], ["Si", 0.5, 0.8333, 0.1626], ["Si", 0.5, 0.3333, 0.1626], ["Si", 0.6667, 0.6667, 0.1626], ["Si", 0.8333, 0.0, 0.1626], ["Si", 0.6667, 0.1667, 0.1626], ["Si", 0.8333, 0.5, 0.1626], ["Si", 0.0, 0.8333, 0.1626], ["Si", 0.0, 0.3333, 0.1626], ["C", 1.0, 0.5, 0.1761], ["C", 0.1667, 0.8333, 0.1761], ["C", 0.0, 0.0, 0.1761], ["C", 0.1667, 0.3333, 0.1761], ["C", 0.3333, 0.6667, 0.1761], ["C", 0.3333, 0.1667, 0.1761], ["C", 0.5, 0.5, 0.1761], ["C", 0.6667, 0.8333, 0.1761], ["C", 0.5, 1.0, 0.1761], ["C", 0.6667, 0.3333, 0.1761], ["C", 0.8333, 0.6667, 0.1761], ["C", 0.8333, 0.1667, 0.1761], ["Si", 1.0, 0.5, 0.2168], ["Si", 0.1667, 0.8333, 0.2168], ["Si", 0.0, 0.0, 0.2168], ["Si", 0.1667, 0.3333, 0.2168], ["Si", 0.3333, 0.6667, 0.2168], ["Si", 0.3333, 0.1667, 0.2168], ["Si", 0.5, 0.5, 0.2168], ["Si", 0.6667, 0.8333, 0.2168], ["Si", 0.5, 1.0, 0.2168], ["Si", 0.6667, 0.3333, 0.2168], ["Si", 0.8333, 0.6667, 0.2168], ["Si", 0.8333, 0.1667, 0.2168], ["C", 0.1667, 0.6667, 0.2304], ["C", 0.3333, 0.0, 0.2304], ["C", 0.1667, 0.1667, 0.2304], ["C", 0.3333, 0.5, 0.2304], ["C", 0.5, 0.8333, 0.2304], ["C", 0.5, 0.3333, 0.2304], ["C", 0.6667, 0.6667, 0.2304], ["C", 0.8333, 0.0, 0.2304], ["C", 0.6667, 0.1667, 0.2304], ["C", 0.8333, 0.5, 0.2304], ["C", 0.0, 0.8333, 0.2304], ["C", 0.0, 0.3333, 0.2304], ["H", 0.1667, 0.6667, 0.2534], ["H", 0.3333, 0.0, 0.2534], ["H", 0.1667, 0.1667, 0.2534], ["H", 0.3333, 0.5, 0.2534], ["H", 0.5, 0.8333, 0.2534], ["H", 0.5, 0.3333, 0.2534], ["H", 0.6667, 0.6667, 0.2534], ["H", 0.8333, 0.0, 0.2534], ["H", 0.6667, 0.1667, 0.2534], ["H", 0.8333, 0.5, 0.2534], ["H", 0.0, 0.8333, 0.2534], ["H", 0.0, 0.3333, 0.2534], ["O", 0.6009, 0.3697, 0.8453], ["O", 0.3967, 0.3038, 0.9177], ["La", 0.9389, 0.3768, 0.7911], ["O", 0.8435, 0.1652, 0.9629], ["O", 0.688, 0.9674, 0.8997], ["La", 0.8508, 0.0446, 0.6568], ["O", 0.3272, 0.653, 0.9645], ["O", 0.2694, 0.013, 0.7799], ["O", 0.2753, 0.0962, 0.8447], ["La", 0.2136, 0.0182, 0.7289], ["La", 0.7221, 0.6085, 0.7807], ["O", 0.4518, 0.1621, 0.7121], ["O", 0.0827, 0.0751, 0.6903], ["O", 0.816, 0.1685, 0.6235], ["O", 0.8412, 0.6749, 0.9626], ["O", 0.5026, 0.4905, 0.6251], ["La", 0.3687, 0.5491, 0.7961], ["O", 0.6152, 0.7268, 0.8066], ["La", 0.0542, 0.2656, 0.7212], ["O", 0.1863, 0.6393, 0.7629], ["O", 0.2244, 0.2387, 0.7457], ["O", 0.3323, 0.1422, 0.6268], ["O", 0.8029, 0.7313, 0.8818], ["O", 0.6666, 0.8322, 0.9624], ["Sr", 0.2843, 0.2838, 0.6581], ["O", 0.57, 0.9346, 0.7482], ["O", 0.7796, 0.8105, 0.6807], ["O", 0.0624, 0.7831, 0.8461], ["La", 0.0345, 0.6694, 0.928], ["O", 0.2232, 0.4827, 0.695], ["O", 0.8107, 0.1073, 0.7031], ["O", 0.8619, 0.0153, 0.8336], ["Sr", 0.5985, 0.7415, 0.8618], ["O", 0.0237, 0.1904, 0.8879], ["La", 0.0122, 0.9535, 0.8663], ["O", 0.3806, 0.5018, 0.8469], ["O", 0.1739, 0.823, 0.6278], ["O", 0.347, 0.6786, 0.6257], ["La", 0.3929, 0.3159, 0.8687], ["La", 0.0071, 0.8333, 0.6626], ["O", 0.8115, 0.4743, 0.9066], ["La", 0.487, 0.1952, 0.8065], ["La", 0.6717, 0.1817, 0.7323], ["O", 0.5384, 0.6502, 0.7414], ["La", 0.7674, 0.882, 0.7286], ["O", 0.4484, 0.0302, 0.9058], ["O", 0.4737, 0.8305, 0.682], ["O", 0.1913, 0.8266, 0.6984], ["O", 0.9223, 0.3691, 0.7398], ["La", 0.7085, 0.4643, 0.6552], ["O", 0.6869, 0.2042, 0.784], ["La", 0.8364, 0.5479, 0.8567], ["O", 0.9701, 0.4885, 0.6244], ["Sr", 0.3984, 0.9834, 0.6567], ["O", 0.7133, 0.4644, 0.7394], ["Sr", 0.7046, 0.2252, 0.9306], ["Sr", 0.2701, 0.44, 0.9349], ["O", 0.482, 0.6163, 0.9086], ["O", 0.2789, 0.6972, 0.8289], ["O", 0.5198, 0.4613, 0.6815], ["O", 0.1384, 0.3648, 0.8073], ["La", 0.1493, 0.774, 0.7989], ["O", 0.4864, 0.4051, 0.7857], ["O", 0.4672, 0.4786, 0.9665], ["La", 0.8028, 0.1433, 0.864], ["O", 0.6383, 0.289, 0.6238], ["O", 0.0067, 0.4972, 0.9633], ["O", 0.904, 0.575, 0.8001], ["O", 0.1567, 0.3518, 0.6268], ["O", 0.4978, 0.0133, 0.9638], ["La", 0.4792, 0.8259, 0.9287], ["O", 0.9312, 0.5828, 0.6798], ["La", 0.3718, 0.7365, 0.7252], ["Sr", 0.1006, 0.1293, 0.7929], ["O", 0.83, 0.6692, 0.626], ["O", 0.9288, 0.7945, 0.7488], ["O", 0.6708, 0.8495, 0.6249], ["O", 0.9276, 0.3878, 0.8463], ["La", 0.9639, 0.6031, 0.7284], ["O", 0.8895, 0.0801, 0.7647], ["O", 0.0018, 0.9972, 0.6263], ["O", 0.6441, 0.343, 0.9646], ["La", 0.1711, 0.4986, 0.8596], ["O", 0.1777, 0.8371, 0.9647], ["O", 0.2261, 0.6792, 0.8975], ["La", 0.3226, 0.9046, 0.8652], ["La", 0.1428, 0.5715, 0.6566], ["La", 0.3072, 0.0705, 0.9377], ["O", 0.5533, 0.0182, 0.836], ["La", 0.6401, 0.5425, 0.9292], ["O", 0.0643, 0.0427, 0.966], ["Sr", 0.8816, 0.9971, 0.9318], ["La", 0.6732, 0.9694, 0.796], ["O", 0.131, 0.9228, 0.9062], ["La", 0.4746, 0.4036, 0.7289], ["La", 0.5361, 0.6752, 0.6595]]}, "definitions": "The barrier for holes is the channel's valence edge less the insulator's, and that for electrons is the insulator's conduction edge less the channel's. By our own rule, the glass's valence edge passes over one filled level for every 20 anions, which in oxides usually puts it 0.2 to 0.7 eV under the highest, and with nitrogen can put it further. Its conduction edge passes over up to as many empty levels that are spread over fewer than ten atoms.", "notes_on_the_results": {"caveats": ["Half or more of this design's stacks partly crystallised, so its mean barriers aren't those of a wholly amorphous insulator."]}, "run_times": ["r²SCAN and HSE06 on the channel's crystal (8 atoms): 8 s on 16 vCPUs (Intel Xeon).", "melt, quench and vibrations of the glass with PET-MAD, 6 runs (96 atoms): 636 to 1,810 s each on 4 vCPUs (AMD EPYC, Intel Xeon).", "r²SCAN relaxation of the glass in the DFT code, 6 runs (96 atoms): 175 to 1,143 s each on 16 vCPUs (Intel Xeon).", "levels of the glass in the DFT code, once with HSE06 and twice with dielectric-dependent PBE0, 6 runs (96 atoms): 514 to 843 s each on 16 vCPUs (Intel Xeon).", "melt and quench of the insulator on the channel with PET-MAD, 10 runs (264 atoms): 719 to 1,829 s each on 16 vCPUs (AMD EPYC, Intel Xeon).", "r²SCAN relaxation of the stack in the DFT code, 10 runs (360 atoms): 271 to 690 s each on 16 vCPUs (AMD EPYC, Intel Xeon)."]}